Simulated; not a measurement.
{"formula": "C16H12ClFO3S", "space_group": "P-1", "property": "refractive index and optical absorption", "method": {"name": "r²SCAN+rVV10 by independent particles, moved to HSE06's gap, without excitons, local fields, phonons or spin–orbit coupling", "program": "dft", "known_error": "In our tests on three crystals of molecules or rare-gas atoms the refractive index was 6 to 9% too high, partly because their relaxed cells are denser than the measured ones."}, "notes": ["Local fields, which are strong in a molecule or a molecular ion, would lower the index most along its bonds, and can halve the birefringence, though they hardly changed a carbonate's.", "The onsets rest on HSE06's gap, which is too narrow in such crystals, and leave out excitons, which lower a real edge and so take back much of that error, or reverse it. In our two tests, that gap lay 0.3 and 0.4 eV above the measured edge of absorption.", "The remaining notes are on the crystal's structure and ground state.", "In a crystal of molecules, the gap in r²SCAN+rVV10 was typically 35 to 45% narrower than by G₀W₀ in our tests."], "structure": {"cell": {"a": 8.21, "b": 9.751, "c": 9.933, "alpha": 73.99, "beta": 67.09, "gamma": 74.77}, "sites": [["C", "2i", 0.0148, 0.2954, 0.4979], ["C", "2i", 0.0851, 0.9188, 0.3381], ["C", "2i", 0.089, 0.0065, 0.6376], ["C", "2i", 0.1259, 0.776, 0.4061], ["C", "2i", 0.1117, 0.6493, 0.0049], ["C", "2i", 0.1556, 0.6045, 0.8714], ["C", "2i", 0.1774, 0.5695, 0.1177], ["C", "2i", 0.1912, 0.2219, 0.4719], ["C", "2i", 0.2286, 0.078, 0.5401], ["C", "2i", 0.2721, 0.4749, 0.8427], ["C", "2i", 0.2917, 0.4384, 0.0919], ["C", "2i", 0.3175, 0.4255, 0.701], ["C", "2i", 0.3367, 0.3964, 0.9562], ["C", "2i", 0.387, 0.3227, 0.1742], ["C", "2i", 0.3979, 0.9171, 0.8952], ["C", "2i", 0.4811, 0.2222, 0.0858], ["H", "2i", 0.014, 0.592, 0.554], ["H", "2i", 0.1156, 0.8952, 0.693], ["H", "2i", 0.0971, 0.6702, 0.7886], ["H", "2i", 0.1425, 0.6076, 0.2195], ["H", "2i", 0.199, 0.3991, 0.6957], ["H", "2i", 0.2641, 0.7212, 0.3827], ["H", "2i", 0.2722, 0.9165, 0.9897], ["H", "2i", 0.3654, 0.021, 0.5186], ["H", "2i", 0.4215, 0.3291, 0.6908], ["H", "2i", 0.3687, 0.9353, 0.7932], ["H", "2i", 0.3634, 0.5107, 0.6052], ["H", "2i", 0.4574, 0.0065, 0.8915], ["O", "2i", 0.3176, 0.4615, 0.378], ["O", "2i", 0.4524, 0.2656, 0.9532], ["O", "2i", 0.4679, 0.7737, 0.6182], ["S", "2i", 0.3717, 0.3139, 0.3554], ["Cl", "2i", 0.0356, 0.1876, 0.9675], ["F", "2i", 0.2211, 0.9882, 0.245]], "relaxed_in": "r²SCAN+rVV10", "starting_structure": "a measured one from the Crystallography Open Database"}, "values": {"refractive_index_at_long_wavelengths": 1.8, "electronic_permittivity": 3.23, "refractive_index_at_589_nm": 1.85, "refractive_index_at_589_nm_by_polarisation": {"at 30° from a": 1.7, "nearly perpendicular to the ab plane": 1.83, "at 45° from b": 2.01}, "birefringence_at_long_wavelengths": 0.274, "birefringence_at_589_nm": 0.31, "abbe_number": 20, "onset_of_direct_absorption_at_1_per_μm_eV": 4.24, "onset_above_band_gap_eV": 0.01, "onset_of_direct_absorption_at_10_per_μm_eV": 4.32, "direct_absorption_at_589_nm_per_μm": 0, "efficiency_of_an_ideal_solar_cell_0.5_μm_thick_by_direct_absorption_percent": 0.0}, "ground_state": {"method": "r²SCAN+rVV10", "program": "dft", "energy_above_hull_meV_per_atom": 252, "magnetic_order": "none"}, "notes_on_the_results": {"notes": ["Every transition is moved up by 0.73 eV, which makes the least direct gap 4.24 eV, as in HSE06. That is also its band gap, to within 0.02 eV.", "The transition across r²SCAN+rVV10's least direct gap, at Γ, is forbidden or nearly so: its Kane energy 2|p|²/m is under 0.01 eV. The first transition at that point whose mean Kane energy is 1 eV or more lies 0.57 eV higher. But absorption is strong just above that gap, so the transition across the least direct gap doesn't describe the edge.", "Some polarisation reaches 1 per μm at 4.24 eV, and at 4.42 eV all of them do, a spread of 0.18 eV. The first polarisation lies at 55° from a and the last at 31° from b, 86° apart.", "Up to 11 eV, the mean ε₂, smoothed by 0.1 eV, has peaks of 2.8 at 4.8 eV, 4.5 at 5.9 eV and 0.99 at 7.2 eV."]}, "run_times": {"this_property": ["HSE06 single point with band energies (68 atoms, 12 k-points, bands at 6 k-points): 50 s on 32 vCPUs (Intel Xeon).", "r²SCAN+rVV10 single point with independent-particle optics (68 atoms, 24 k-points, 280 bands, k·p interpolation between the k-points): 1.9 min on 16 vCPUs (Intel Xeon).", "r²SCAN+rVV10 single point with independent-particle optics (68 atoms, 24 k-points, 1 k-point for the optics, 104 empty bands): 54 s on 16 vCPUs (Intel Xeon).", "Together these used 71 vCPU-minutes."]}}